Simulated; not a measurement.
{"formula": "CsLiBaBr4", "space_group": "P2_1/m", "property": "Bader charges", "method": {"name": "r²SCAN+rVV10, with Bader's analysis of the density", "program": "our DFT code", "known_error": "In our tests on over 100 crystals, our DFT code's and VASP's mean charges of an element differed by 0.01 e in the median, and by about 0.3 e at most, in perchlorates, where our DFT code's match a calculation with all the electrons."}, "notes": ["A Bader charge is not an oxidation state: in a salt it's usually smaller, and in an alloy it also counts how the atoms share the space.", "Our own script averages the atoms' charges, and gives any maximum of the density on a bond between two like atoms of a non-metal or metalloid to those atoms.", "The remaining notes are on the crystal's structure and ground state.", "The gap of a halide in r²SCAN+rVV10 is typically 25 to 35% too narrow, by our tests."], "values": {"mean_charges_e": {"Cs": 0.86, "Li": 0.88, "Ba": 1.56, "Br": -0.83}, "mean_basin_volumes_Å3": {"Cs": 40.2, "Li": 3.5, "Ba": 27.7, "Br": 42.3}}, "structure": {"cell": {"a": 7.055, "b": 7.375, "c": 9.931, "beta": 110.94}, "sites": [["Cs", "2e", 0.2262, 0.25, 0.4307], ["Li", "2e", 0.6994, 0.25, 0.8008], ["Ba", "2e", 0.2747, 0.25, 0.9508], ["Br", "2e", 0.8976, 0.25, 0.6446], ["Br", "2e", 0.898, 0.25, 0.0634], ["Br", "4f", 0.467, 0.5078, 0.7663]], "relaxed_in": "r²SCAN+rVV10", "starting_structure": "a calculated one from the Alexandria database"}, "ground_state": {"method": "r²SCAN+rVV10", "program": "our DFT code", "energy_above_hull_meV_per_atom": 24, "magnetic_order": "none"}, "run_times": {"this_property": ["Our DFT code, r²SCAN+rVV10 single point with Bader charges (14 atoms, 90 k-points): 14 s on 16 vCPUs (Intel Xeon)."]}}